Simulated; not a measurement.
{"formula": "InNbB2O6", "space_group": "Pmn2_1", "property": "orbital make-up of the electronic states", "method": {"name": "r²SCAN, with Löwdin's projections of the states", "program": "our DFT code", "known_error": "In our tests on 61 crystals, our DFT code and VASP agreed within 0.05 eV on a centre and 1 point on a share nine times in ten, but another choice of orbitals often changes a share by 10 to 60% of itself, and typically moves a centre by 0.1 eV, or by 0.3 for an early metal's d and 0.7 for a metal's p."}, "notes": ["Our DFT code projects the states on free atoms' orbitals, made orthogonal by Löwdin's method, and our own script averages over energy, so counts and shares are approximate.", "A shell's centre is the mean energy of the middle 80% of its filled states, over all its element's atoms, and its marks are the means around their 10% and 90% points. Its count includes its share of the bonds, so a formally empty shell has one too.", "What a shell has below the lowest energy that is counted, as in the 2s bands of N, O and F, is left out, so its count can be short.", "Energies are from the valence-band top, and states are counted down to −12 eV, or −17 for In 5s. A shell may have gaps between its marks, so its centre is a mean and needn't be a level. Weight in a distant band can pull a mark far out, and the centre too.", "The shares of the highest filled and the lowest empty state are means over any states that are degenerate with them. Those within 0.3 eV can differ, since a flatter band nearby can outweigh that state.", "The rest of the states lies in shells that aren't named, such as most elements' outer s, or in no orbital, as between the atoms. Most metals' empty p shells aren't projected on, so their neighbours' counts and shares take in part of that weight.", "These states are calculated without spin–orbit coupling, which would split In 5p.", "The remaining notes are on the crystal's structure and ground state.", "The gap in r²SCAN is typically 20 to 30% too narrow, by our tests."], "values": {"filled_shells": {"In 5s": {"electrons_per_atom": 1.8, "centre_eV": -1.52, "lower_mark_eV": -4.8, "upper_mark_eV": -0.2}, "In 5p": {"electrons_per_atom": 0.5, "centre_eV": -2.95, "lower_mark_eV": -5.7, "upper_mark_eV": -0.3}, "Nb 4d": {"electrons_per_atom": 2.6, "centre_eV": -4.6, "lower_mark_eV": -7.3, "upper_mark_eV": -2.5}, "B 2p": {"electrons_per_atom": 1.0, "centre_eV": -5.59, "lower_mark_eV": -8.0, "upper_mark_eV": -3.2}, "O 2p": {"electrons_per_atom": 4.9, "centre_eV": -3.74, "lower_mark_eV": -7.2, "upper_mark_eV": -1.6}}, "shares_within_0.3_eV_of_the_valence_band_top_percent": {"In 5s": 61, "O 2p": 27, "In 5p": 7, "Nb 4d": 1, "B 2p": 1, "the rest": 3}, "shares_within_0.3_eV_of_the_conduction_band_bottom_percent": {"Nb 4d": 51, "In 5p": 30, "O 2p": 9, "B 2p": 5, "In 5s": 1, "the rest": 3}, "shares_of_the_highest_filled_state_percent": {"In 5s": 61, "O 2p": 27, "In 5p": 7, "Nb 4d": 1, "B 2p": 1, "the rest": 2}, "shares_of_the_lowest_empty_state_percent": {"In 5p": 52, "Nb 4d": 39, "O 2p": 3, "B 2p": 2, "In 5s": 1, "the rest": 3}}, "structure": {"cell": {"a": 7.544, "b": 3.966, "c": 9.432}, "sites": [["In", "2a", 0, 0.1335, 0], ["Nb", "2a", 0, 0.6795, 0.3902], ["B", "4b", 0.1652, 0.471, 0.6785], ["O", "2a", 0, 0.1303, 0.3936], ["O", "2a", 0, 0.4117, 0.7413], ["O", "4b", 0.1799, 0.6187, 0.5497], ["O", "4b", 0.1912, 0.6289, 0.2532]], "relaxed_in": "r²SCAN", "starting_structure": "a calculated one from the Open Quantum Materials Database"}, "ground_state": {"method": "r²SCAN", "program": "our DFT code", "energy_above_hull_meV_per_atom": 55, "magnetic_order": "none"}, "run_times": {"this_property": ["Our DFT code, r²SCAN single point with density of states (20 atoms, 84 k-points, 672-point k-mesh for the density of states): 52 s on 16 vCPUs (AMD EPYC)."]}}